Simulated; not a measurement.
{"formula": "MnAl2O4", "space_group": "Fd-3m", "property": "effective masses", "method": {"name": "r²SCAN+U without spin–orbit coupling or phonons, as the bare bands' conductivity masses, averaged over each edge's carriers at 300 K", "program": "The DFT code and BoltzTraP2 26.3.1"}, "notes": ["The distance to the next band is the least at one k-point, among the states within 0.1 eV of the edge.", "The moments are held in their order, which a real crystal may have lost at 300 K. Another order, even of nearly the same energy, can halve or double a heavy mass.", "These masses can depend strongly on the U, and with the same U two codes differed by a quarter in one of our tests. Real carriers in such a crystal may hop as small polarons, which are left out.", "The remaining notes are on the crystal's structure and ground state.", "In our tests on oxides of divalent Mn or Ni, the gap in r²SCAN with a U was mostly too narrow, by up to 1.8 eV.", "r²SCAN+U can choose the wrong magnetic order, or give one to a crystal that really has none."], "caution": "Some of these results are doubtful; see the notes after them.", "values": {"electron_mass_mₑ": 0.39, "electron_density_of_states_mass_mₑ": 0.39, "effective_density_of_conduction_states_at_300_K_per_cm3": 6e+18, "conduction_bottom_at": "Γ", "distance_to_the_next_conduction_band_of_its_spin_eV": 1.49, "hole_mass_mₑ": 4.1, "hole_density_of_states_mass_mₑ": 14, "effective_density_of_valence_states_at_300_K_per_cm3": 1.3e+21, "valence_top_at": "Γ", "distance_to_the_next_valence_band_of_its_spin_eV": 0.0}, "structure": {"origin_choice": 2, "cell": {"a": 8.209}, "sites": [["Mn", "8a", 0.125, 0.125, 0.125], ["Al", "16d", 0.5, 0.5, 0.5], ["O", "32e", 0.2665, 0.2665, 0.2665]], "relaxed_in": "r²SCAN+U (U = 1.7 eV on Mn)", "starting_structure": "a calculated one from the Materials Project"}, "ground_state": {"method": "r²SCAN+U", "program": "dft", "energy_above_hull_meV_per_atom": 0, "magnetic_order": "antiferromagnetic"}, "notes_on_the_results": {"notes": ["Three bands of one spin meet at the valence top."], "on_the_method": {"known_error": "We have no test on magnets or on bands as narrow as its holes', whose masses depend strongly on the functional and the U, and whose real carriers often hop as small polarons."}}, "run_times": {"this_property": ["r²SCAN+U single point with band energies, 3 runs (14 atoms, 7×7×7 k-mesh, spin-polarised): from 14 s (bands at 14 k-points) to 25 s (bands at 1 k-point) on 4 vCPUs, summing to 61 s.", "r²SCAN+U single point with band energies, 4 runs (14 atoms, 7×7×7 k-mesh, spin-polarised): from 12 s (bands at 102 k-points) to 32 s (bands at 320 k-points) on 16 vCPUs (AMD EPYC), summing to 84 s.", "BoltzTraP2, band interpolation and Boltzmann transport (14 atoms, 8 bands, 254 irreducible k-points): 10 s on 4 vCPUs (Intel Xeon).", "Together these used 27 vCPU-minutes."]}}